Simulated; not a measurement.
{"material": "amorphous In₉₀Si₁₀ oxide", "family": "amorphous oxide semiconductors", "design": {"base": "In", "second": "Si", "second_percent": 10, "third": null, "third_percent": 0, "fourth": null, "fourth_percent": 0}, "nominal_atomic_percent": {"In": 35.29, "O": 60.78, "Si": 3.92}, "method": "One cell of this glass, which learned potentials quenched from the melt and DFT then relaxed. One cell's values scatter about the glass's. Springs kept the hot anions from pairing. So fast a quench leaves more disorder than a real glass has, and the composition may really crystallise or unmix. VASP then calculated the cells in r²SCAN+rVV10 at one k-point, without spin. A cell counts as relaxed if no force is over 0.15 eV/Å. A learned potential proposes how the ions follow a strain or a field, and directions in which it slides are pinned. That can leave one cell's modulus a fifth too high. The moduli are Voigt's averages, an upper bound. Neighbours are counted within 1.32 times the cation's usual distance to its three nearest anions, and their means are over the cations. The mean bond length averages each kind of bond's median. The formation energy is from the elements' crystals and molecules, whose runs had their own cutoff and k-meshes, with no correction. The electrons' responses are plain r²SCAN's. ε∞ is from our DFT code, by perturbation theory on a 3×3×3 mesh, with the cells as VASP had relaxed them. The ions' part of κ is VASP's, with Born charges from a finite field at one k-point. The spectrum is VASP's, of independent electrons on a 3×3×3 mesh, with the empty bands raised by HSE06's shift. Tauc's line is fitted where α is 30,000 to 200,000 per cm, and no gap is given where it ends well below the cells' lowest transitions. The index is at 633 nm, from our DFT code's ε∞, with that spectrum's dispersion.", "check_against_measurements": {"summary": "Against measurements on dense films and bulk glasses of oxides and oxynitrides, this method's mean error, and its root-mean-square error in a change, were: density 1% low and 5% (45 cases); Young's modulus 18% low and 21% (29 cases); index 1% high and 3% (34 cases); dielectric constant κ 3% low and 37% (76 cases); Tauc gap 13% low and 23% (31 cases, and 1 with no value). Over amorphous materials of all sorts, they were 1% high and 2% for 50 bond lengths, and 1% high and 13% for 53 coordination numbers. No formation energy or thermal conductivity was compared. Those cases had ε∞ from VASP's finite field at one k-point, so the index and κ with our DFT code's ε∞ haven't been compared with measurements.", "properties": {"density": {"bar": "met", "least_change_taken_as_resolved": "12%"}, "Young's modulus": {"bar": "missed, with an error in a change of 21% (23% among films), against a bar of 11% and 64% for predicting no change", "least_change_taken_as_resolved": "26%"}, "refractive index": {"bar": "missed, with an error in a change of 4.1% among films, against a bar of 3.5% and 19% for predicting no change", "least_change_taken_as_resolved": "7%"}, "dielectric constant κ": {"bar": "missed, with an error in a change of 37% (45% among films), against a bar of 15% and 90% for predicting no change", "least_change_taken_as_resolved": "57%"}, "mean bond length": {"bar": "missed, with an error in a change of 2.7% among films, against a bar of 2% and 22% for predicting no change", "least_change_taken_as_resolved": "4%"}, "mean coordination number": {"bar": "missed, with an error in a change of 13% (15% among films), against a bar of 10% and 69% for predicting no change", "least_change_taken_as_resolved": "17%"}}}, "atoms_in_the_cell": {"In": 36, "O": 62, "Si": 4}, "density_g_per_cm3": 6.458, "youngs_modulus_gpa": 99.732, "mean_coordination": 5.325, "mean_bond_length_angstrom": 2.113, "formation_energy_ev_per_atom": -1.904, "static_dielectric_constant": 15.764, "refractive_index": 2.142, "bulk_modulus_gpa": 96.996, "shear_modulus_gpa": 37.532, "electronic_dielectric_constant": 4.301, "hse06_gap_between_levels_at_gamma_ev": 2.221, "failures": [], "structure_from_the_learned_potential": {"cubic_cell_side_angstrom": 11.076, "positions_angstrom": {"In": [[8.57, 8.263, 10.911], [2.897, 1.77, 4.353], [10.499, 7.828, 5.298], [5.468, 10.354, 3.929], [5.832, 7.799, 1.55], [5.814, 1.13, 1.503], [5.545, 6.017, 9.99], [2.582, 7.844, 3.785], [9.246, 4.635, 5.311], [7.611, 0.607, 9.57], [6.79, 1.947, 4.692], [2.514, 7.812, 8.812], [2.724, 4.046, 7.838], [10.508, 9.292, 8.494], [1.041, 4.635, 10.374], [1.284, 4.793, 4.221], [4.851, 1.129, 7.238], [8.292, 3.925, 10.854], [3.224, 10.129, 0.869], [7.758, 10.115, 6.372], [6.45, 3.917, 7.706], [0.995, 7.648, 0.691], [3.039, 9.708, 6.28], [2.074, 0.341, 8.717], [1.964, 1.89, 1.309], [10.567, 0.666, 10.637], [8.616, 10.196, 2.717], [5.452, 9.422, 9.476], [10.218, 2.647, 8.036], [4.56, 4.632, 4.835], [4.565, 2.638, 10.207], [6.984, 7.425, 4.649], [9.67, 6.096, 2.416], [6.745, 4.499, 2.388], [9.282, 5.835, 8.38], [3.364, 4.84, 1.747]], "O": [[7.986, 5.611, 1.187], [3.344, 2.018, 8.572], [10.314, 6.052, 6.558], [1.545, 9.519, 7.818], [7.304, 5.09, 9.331], [0.228, 0.469, 5.279], [10.454, 9.728, 3.519], [4.669, 4.372, 8.88], [8.556, 4.003, 7.283], [6.193, 11.003, 10.86], [8.554, 3.077, 1.692], [9.031, 2.117, 9.781], [10.109, 7.599, 1.15], [9.655, 9.214, 6.56], [2.153, 3.181, 3.016], [3.858, 1.094, 0.729], [9.445, 0.546, 1.373], [10.005, 1.831, 3.541], [6.167, 8.147, 6.396], [1.551, 0.239, 10.892], [3.136, 5.818, 3.68], [3.364, 7.56, 6.659], [4.892, 3.842, 2.945], [5.431, 2.971, 6.07], [9.296, 10.173, 10.079], [2.8, 3.516, 0.138], [3.591, 8.855, 10.366], [7.043, 10.2, 8.281], [1.681, 0.317, 3.099], [10.568, 2.888, 5.912], [5.941, 6.47, 3.24], [10.418, 4.521, 3.532], [4.073, 10.418, 8.115], [6.181, 3.031, 0.472], [7.182, 0.674, 2.999], [4.989, 9.675, 1.971], [1.42, 5.657, 1.11], [4.749, 1.232, 3.544], [6.482, 7.882, 10.595], [7.442, 9.431, 4.375], [0.947, 3.325, 8.709], [6.189, 2.005, 8.687], [7.472, 3.914, 4.346], [6.076, 0.233, 5.785], [11.032, 0.636, 8.52], [4.759, 6.071, 0.792], [2.196, 5.761, 8.968], [7.763, 8.653, 1.732], [4.915, 7.381, 8.556], [0.699, 6.85, 4.018], [5.388, 5.713, 6.416], [10.048, 4.809, 10.033], [11.036, 2.444, 0.994], [8.87, 6.699, 4.336], [3.041, 0.742, 6.088], [0.695, 8.131, 9.834], [8.659, 1.049, 5.687], [2.66, 3.928, 5.71], [2.172, 8.703, 1.943], [4.11, 8.994, 4.605], [1.419, 9.311, 4.908], [9.062, 7.741, 8.974]], "Si": [[0.676, 10.516, 4.075], [9.748, 2.055, 1.969], [4.95, 7.211, 6.939], [10.106, 1.538, 5.126]]}}, "structure_relaxed_by_dft": {"cubic_cell_side_angstrom": 11.043, "positions_angstrom": {"In": [[8.544, 8.218, 10.884], [2.897, 1.776, 4.352], [10.474, 7.811, 5.266], [5.469, 10.317, 3.919], [5.803, 7.766, 1.548], [5.795, 1.163, 1.517], [5.525, 5.995, 9.957], [2.591, 7.807, 3.772], [9.224, 4.628, 5.282], [7.588, 0.611, 9.554], [6.78, 1.953, 4.691], [2.504, 7.775, 8.791], [2.702, 4.015, 7.814], [10.467, 9.261, 8.467], [1.023, 4.607, 10.355], [1.273, 4.775, 4.226], [4.84, 1.12, 7.222], [8.257, 3.924, 10.811], [3.211, 10.11, 0.885], [7.731, 10.077, 6.365], [6.437, 3.912, 7.672], [1.002, 7.634, 0.684], [3.04, 9.662, 6.263], [2.055, 0.335, 8.683], [1.953, 1.89, 1.311], [10.529, 0.672, 10.603], [8.592, 10.165, 2.698], [5.427, 9.389, 9.462], [10.176, 2.618, 7.985], [4.565, 4.626, 4.81], [4.547, 2.637, 10.174], [6.97, 7.401, 4.632], [9.673, 6.067, 2.389], [6.719, 4.504, 2.371], [9.271, 5.818, 8.347], [3.339, 4.815, 1.748]], "O": [[7.962, 5.627, 1.165], [3.328, 2.0, 8.55], [10.321, 6.034, 6.532], [1.54, 9.472, 7.786], [7.29, 5.095, 9.278], [0.253, 0.47, 5.253], [10.426, 9.69, 3.506], [4.645, 4.362, 8.84], [8.545, 3.983, 7.245], [6.149, 11.001, 10.836], [8.513, 3.094, 1.698], [9.008, 2.127, 9.749], [10.086, 7.611, 1.167], [9.627, 9.188, 6.528], [2.132, 3.175, 3.01], [3.844, 1.108, 0.732], [9.407, 0.561, 1.366], [9.951, 1.81, 3.539], [6.158, 8.135, 6.392], [1.543, 0.245, 10.855], [3.135, 5.791, 3.675], [3.344, 7.488, 6.597], [4.877, 3.8, 2.921], [5.402, 2.963, 6.051], [9.255, 10.138, 10.069], [2.78, 3.511, 0.128], [3.563, 8.813, 10.362], [7.016, 10.171, 8.271], [1.691, 0.318, 3.073], [10.585, 2.9, 5.876], [5.906, 6.429, 3.248], [10.389, 4.478, 3.501], [4.064, 10.371, 8.098], [6.174, 3.052, 0.455], [7.179, 0.691, 3.001], [4.963, 9.635, 1.977], [1.394, 5.641, 1.123], [4.736, 1.222, 3.536], [6.454, 7.854, 10.556], [7.439, 9.402, 4.366], [0.926, 3.283, 8.696], [6.179, 2.009, 8.66], [7.444, 3.917, 4.333], [6.069, 0.234, 5.772], [10.979, 0.613, 8.475], [4.739, 6.039, 0.797], [2.153, 5.731, 8.926], [7.72, 8.618, 1.738], [4.857, 7.357, 8.526], [0.696, 6.821, 3.987], [5.424, 5.696, 6.39], [10.013, 4.827, 10.027], [10.995, 2.457, 0.993], [8.851, 6.662, 4.316], [3.029, 0.729, 6.077], [0.677, 8.099, 9.796], [8.66, 1.073, 5.736], [2.655, 3.902, 5.688], [2.147, 8.699, 1.959], [4.126, 8.948, 4.598], [1.429, 9.274, 4.889], [9.021, 7.72, 8.933]], "Si": [[0.69, 10.477, 4.05], [9.707, 2.069, 1.971], [4.934, 7.185, 6.907], [10.096, 1.539, 5.122]]}}, "run_times": ["r²SCAN response to a field in our DFT code, 4 runs (102 atoms): 27 to 30 s each on one H100."]}